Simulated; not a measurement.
{"material": "amorphous Ge₄₃Te₅₇", "family": "selector and phase-change alloys", "design": {"base": "Ge", "second": "Te", "second_percent": 57, "third": null, "third_percent": 0, "fourth": null, "fourth_percent": 0}, "nominal_atomic_percent": {"Ge": 43.0, "Te": 57.0}, "method": "One cell of this glass, which learned potentials quenched from the melt and DFT then relaxed. One cell's values scatter about the glass's. The melts were cooled under a load, which was chosen to bring six trial glasses near their measured densities. So fast a quench leaves more disorder than a real glass has, and the composition may really crystallise or unmix. VASP then calculated the cells in r²SCAN+rVV10 at one k-point, without spin. A cell counts as relaxed if no force is over 0.15 eV/Å. A learned potential proposes how the ions follow a strain or a field, and directions in which it slides are pinned. That can leave one cell's modulus a fifth too high. The moduli are Voigt's averages, an upper bound. Neighbours are counted within 0.4 Å of the sum of their covalent radii but not across four-membered rings, and their means are over the atoms. The mean bond length averages each kind of bond's median. The formation energy is from the elements' crystals and molecules, whose runs had their own cutoff and k-meshes, with no correction. The electrons' responses are plain r²SCAN's. The spectrum is of independent electrons on a finer mesh, with the empty bands raised by HSE06's shift. Tauc's line is fitted where α is 100,000 to 400,000 per cm. The index is at 1550 nm, from that spectrum alone. The index leaves out the defects' absorption, below the Tauc gap or under 0.25 eV in r²SCAN. A nearly gapless cell's index can be a fifth from the others'.", "check_against_measurements": {"summary": "Against measurements on chalcogenide films and glasses, this method's mean error, and its root-mean-square error in a change, were: density 3% low and 4% (32 cases, and 1 with no value); Young's modulus 14% low and 20% (32 cases); index 7% high and 11% (18 cases); dielectric constant κ 4% high and 24% (8 cases, and 2 with no value); Tauc gap 22% low and 29% (27 cases). Over amorphous materials of all sorts, they were 1% high and 2% for 50 bond lengths, and 1% high and 13% for 53 coordination numbers. Between like materials the Tauc gap did no better than predicting no change. There were too few cases to judge dielectric constant κ. No formation energy or thermal conductivity was compared.", "properties": {"density": {"bar": "met", "least_change_taken_as_resolved": "10%"}, "Young's modulus": {"bar": "missed, with an error in a change of 20%, against a bar of 13% and 44% for predicting no change", "least_change_taken_as_resolved": "22%"}, "refractive index": {"bar": "missed, with an error in a change of 11%, against a bar of 3.5% and 22% for predicting no change", "least_change_taken_as_resolved": "13%"}, "mean bond length": {"bar": "missed, with an error in a change of 2.7% among films, against a bar of 2% and 22% for predicting no change", "least_change_taken_as_resolved": "4%"}, "mean coordination number": {"bar": "missed, with an error in a change of 13% (15% among films), against a bar of 10% and 69% for predicting no change", "least_change_taken_as_resolved": "17%"}}, "failed": {"Tauc gap, between like materials": "an error in a change of 29%, against a bar of 9% and 24% for predicting no change"}}, "atoms_in_the_cell": {"Ge": 43, "Te": 57}, "density_g_per_cm3": 5.508, "youngs_modulus_gpa": 26.774, "mean_coordination": 2.82, "mean_bond_length_angstrom": 2.705, "formation_energy_ev_per_atom": 0.066, "bulk_modulus_gpa": 19.438, "shear_modulus_gpa": 10.537, "failures": [], "structure_from_the_learned_potential": {"cubic_cell_side_angstrom": 14.562, "positions_angstrom": {"Ge": [[1.213, 4.742, 3.007], [8.153, 7.335, 5.441], [9.547, 1.026, 14.344], [1.821, 10.46, 3.736], [2.659, 12.006, 13.883], [7.889, 10.036, 11.246], [13.88, 1.83, 2.297], [2.611, 14.2, 2.7], [13.003, 10.771, 5.307], [2.585, 6.749, 13.733], [7.948, 14.137, 11.35], [13.663, 6.428, 0.684], [13.583, 0.003, 4.017], [5.88, 1.632, 11.347], [11.143, 4.631, 8.528], [9.888, 4.174, 1.608], [2.007, 7.876, 7.325], [7.353, 1.754, 7.643], [0.1, 3.814, 7.635], [14.519, 9.981, 11.498], [10.291, 6.381, 13.252], [13.049, 11.304, 9.647], [9.921, 11.749, 0.183], [5.219, 9.384, 0.535], [4.541, 0.974, 3.667], [9.008, 14.407, 4.754], [7.795, 2.263, 2.609], [2.785, 14.355, 12.774], [8.009, 8.11, 8.642], [9.828, 8.228, 2.249], [8.696, 2.786, 11.118], [14.559, 6.775, 6.121], [5.762, 4.403, 4.912], [5.66, 5.756, 11.788], [9.871, 11.98, 4.295], [11.049, 8.76, 12.836], [2.552, 2.347, 10.078], [14.395, 6.607, 9.658], [10.401, 13.664, 11.339], [1.068, 8.267, 0.47], [2.338, 11.58, 8.034], [3.568, 4.261, 6.287], [13.834, 0.623, 10.191]], "Te": [[8.303, 9.774, 13.764], [9.295, 5.464, 11.017], [6.039, 8.346, 10.38], [0.364, 10.785, 14.394], [1.312, 2.423, 4.111], [14.28, 11.94, 7.27], [8.512, 6.466, 0.74], [14.228, 8.777, 4.199], [3.057, 8.536, 2.174], [1.329, 13.485, 4.879], [6.052, 3.486, 9.419], [13.302, 5.47, 3.195], [12.128, 0.708, 6.12], [4.041, 10.1, 12.78], [4.6, 0.83, 14.403], [12.501, 7.42, 7.881], [5.118, 6.675, 14.458], [2.78, 6.113, 4.521], [11.146, 1.479, 12.313], [5.048, 3.304, 2.589], [6.313, 6.724, 3.77], [4.26, 3.179, 12.903], [0.936, 1.692, 12.22], [11.949, 8.922, 0.929], [7.974, 3.085, 14.401], [8.247, 5.769, 7.532], [13.564, 7.509, 12.092], [7.95, 13.552, 13.976], [11.805, 12.054, 12.808], [12.424, 3.476, 6.086], [12.373, 12.255, 3.166], [0.583, 12.85, 10.505], [10.65, 10.458, 6.303], [5.3, 13.025, 6.515], [4.025, 6.284, 7.955], [1.443, 4.59, 0.364], [0.869, 1.275, 8.065], [10.523, 0.918, 2.134], [8.115, 3.137, 5.395], [2.922, 5.934, 11.274], [4.031, 12.306, 1.557], [0.762, 0.032, 0.932], [6.836, 14.258, 3.027], [6.633, 12.098, 10.395], [4.417, 1.095, 6.328], [11.408, 13.361, 9.015], [9.853, 2.037, 8.778], [13.411, 4.059, 10.077], [2.025, 9.34, 9.583], [7.968, 13.443, 7.086], [8.315, 10.321, 2.829], [3.267, 9.831, 5.954], [11.814, 4.462, 14.2], [7.415, 9.587, 6.567], [10.531, 7.017, 4.419], [10.021, 9.235, 9.944], [3.916, 14.511, 10.307]]}}, "structure_relaxed_by_dft": {"cubic_cell_side_angstrom": 14.634, "positions_angstrom": {"Ge": [[1.056, 4.781, 3.049], [8.1, 7.374, 5.491], [9.593, 0.831, 14.395], [1.779, 10.604, 3.521], [2.747, 12.194, 14.04], [7.839, 10.071, 11.325], [13.993, 1.876, 2.542], [2.674, 14.347, 2.766], [13.198, 10.763, 5.279], [2.689, 6.834, 13.764], [7.962, 14.076, 11.476], [13.761, 6.304, 0.477], [13.674, 14.525, 4.131], [5.913, 1.81, 11.062], [11.132, 4.461, 8.264], [10.421, 3.767, 1.544], [2.049, 8.13, 7.182], [7.162, 1.878, 7.792], [14.632, 3.674, 7.542], [13.977, 10.875, 11.998], [10.28, 6.312, 13.41], [13.734, 10.157, 9.322], [9.939, 11.519, 0.389], [5.295, 9.461, 0.469], [4.639, 1.01, 3.691], [9.344, 0.06, 4.808], [7.707, 2.574, 2.716], [2.853, 14.514, 12.894], [7.94, 8.271, 8.675], [9.917, 8.253, 2.361], [8.676, 2.734, 11.291], [0.054, 6.899, 6.17], [5.602, 4.483, 5.086], [5.62, 5.829, 11.679], [10.135, 12.199, 4.28], [11.042, 8.678, 12.875], [2.288, 2.289, 10.139], [14.481, 6.632, 9.82], [10.388, 13.488, 11.26], [1.087, 8.335, 0.454], [2.437, 11.701, 7.955], [3.342, 4.408, 6.483], [13.691, 0.201, 10.346]], "Te": [[8.294, 9.643, 13.828], [9.029, 5.448, 11.286], [5.926, 8.393, 10.422], [0.448, 11.03, 0.027], [1.364, 2.553, 4.318], [14.387, 11.958, 7.34], [8.725, 6.307, 0.995], [14.336, 8.713, 4.138], [3.13, 8.629, 2.107], [1.421, 13.564, 4.937], [5.565, 3.657, 9.165], [13.151, 5.396, 3.048], [12.113, 0.397, 6.285], [4.06, 10.303, 12.844], [4.829, 0.819, 14.432], [12.743, 7.946, 8.056], [5.264, 6.782, 14.391], [2.621, 6.213, 4.558], [10.999, 1.397, 12.227], [5.039, 3.398, 2.67], [6.233, 6.762, 3.83], [4.472, 3.124, 12.891], [0.928, 1.656, 12.461], [11.927, 9.006, 0.909], [8.13, 3.0, 14.548], [8.163, 5.885, 7.637], [13.701, 7.809, 12.217], [8.013, 13.378, 14.122], [11.896, 12.316, 13.099], [12.333, 3.258, 5.968], [12.652, 12.247, 3.087], [0.897, 12.815, 10.783], [10.826, 10.644, 6.291], [5.639, 13.072, 6.347], [4.056, 6.61, 7.864], [1.499, 4.604, 0.444], [0.597, 1.092, 8.216], [11.113, 0.875, 1.789], [7.989, 3.323, 5.642], [2.803, 5.93, 11.35], [4.074, 12.396, 1.68], [0.847, 0.224, 1.02], [6.978, 14.594, 2.963], [6.602, 12.121, 10.376], [4.511, 0.977, 6.353], [11.734, 13.138, 9.121], [9.836, 2.129, 8.843], [13.327, 4.151, 9.998], [1.819, 9.464, 9.472], [8.298, 13.531, 7.05], [8.474, 10.466, 2.911], [3.26, 10.058, 5.786], [11.991, 4.379, 13.967], [7.386, 9.658, 6.545], [10.539, 7.096, 4.606], [9.985, 9.272, 10.044], [3.811, 14.629, 10.358]]}}, "run_times": ["melt and quench on a learned NEP in LAMMPS, and an anneal on PET-MAD-S 1.6, 6 runs (100 atoms): 816 to 1,167 s each on 4 vCPUs (Intel Xeon).", "r²SCAN+rVV10 relaxation in VASP, 4 runs (100 atoms): 527 to 2,730 s each on 16 vCPUs (AMD EPYC, Intel Xeon).", "r²SCAN response to a field in VASP, with no result: 60 s on 16 vCPUs (Intel Xeon).", "r²SCAN+rVV10 elastic constants in VASP, 4 runs (100 atoms): 691 to 1,778 s each on 16 vCPUs (AMD EPYC, Intel Xeon).", "HSE06 levels in VASP, 3 runs (100 atoms): 201 to 229 s each on 16 vCPUs (AMD EPYC, Intel Xeon).", "r²SCAN optical spectrum in VASP, 3 runs (100 atoms): 415 to 904 s each on 16 vCPUs (AMD EPYC).", "r²SCAN response to a field in VASP, 2 runs (100 atoms): 3,128 to 3,292 s each on 16 vCPUs (AMD EPYC).", "r²SCAN+rVV10 force constants in VASP, 2 runs (100 atoms): 483 to 620 s each on 16 vCPUs (AMD EPYC)."]}